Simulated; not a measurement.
{"formula": "Rb2Na2TeS", "space_group": "P4mm", "property": "relaxed structure and formation energy", "method": {"name": "r²SCAN+rVV10", "program": "dft"}, "notes": ["A learned potential took the relaxation's first steps, and DFT finished it. No distortion of lower symmetry was looked for, except any that an order of spins or orbitals brings, so the crystal may be unstable against one.", "The values with spin–orbit coupling rest on a further run, with no atom moved. All the others leave it out.", "The hull is built from a list of measured and predicted phases of these elements, in the same method. Most of those were relaxed by a learned potential and then loosely by DFT, which in a few left the potential's cell as it was.", "A label such as Rb1 counts that element's sites, in the structure's order.", "The formation energy is relative to bcc Rb, bcc Na, trigonal Te and orthorhombic S₈.", "Our list of phases has no other structure of this formula, so none was compared.", "The gap in r²SCAN+rVV10 is typically 20 to 30% too narrow, by our tests.", "With spin–orbit coupling a gap in r²SCAN+rVV10 is usually too narrow, so it needn't be nearer the real one than the gap without."], "values": {"formation_energy_eV_per_atom": -1.225, "energy_above_hull_meV_per_atom": 26, "cohesive_energy_eV_per_atom": 2.81, "band_gap_eV": 2.49, "gap_is_direct": false, "least_direct_gap_eV": 2.52, "density_g_per_cm3": 3.27, "volume_Å3_per_atom": 31.83, "magnetic_order": "none", "formation_energy_with_spin_orbit_eV_per_atom": -1.223, "band_gap_with_spin_orbit_eV": 2.28, "least_direct_gap_with_spin_orbit_eV": 2.3, "dimensions_of_bonding": 3, "is_polar": true, "nearest_neighbours_Å": {"Na–S": 2.87, "Na–Te": 3.07, "Rb–S": 3.4, "Rb–Na": 3.52}, "neighbours": {"Rb1": "4 Na at 3.52 Å, 1 Te at 3.59 Å, 4 S at 3.61 Å and 4 Rb at 4.19 Å [1 more Te at 4.37 Å]", "Rb2": "1 S at 3.40 Å, 4 Te at 3.67 Å, 4 Na at 3.93 Å and 4 Rb at 4.19 Å", "Na": "2 S at 2.87 Å, 2 Te at 3.07 Å, 4 Na at 3.46 Å and 2 Rb at 3.52 Å [NaS₂Te₂ tetrahedron, angles 106 to 117°]", "Te": "4 Na at 3.07 Å and 5 Rb (1 at 3.59 and 4 at 3.67 Å)", "S": "4 Na at 2.87 Å and 5 Rb (1 at 3.40 and 4 at 3.61 Å)"}, "lowest_mixture_of_other_formulas": [{"formula": "RbNaS", "space_group": "P4/nmm", "share_of_atoms": 0.5, "formation_energy_eV_per_atom": -1.297, "structure_is_from": "the Materials Project"}, {"formula": "RbNaTe", "space_group": "Pnma", "share_of_atoms": 0.5, "formation_energy_eV_per_atom": -1.207, "structure_is_by_analogy": true}], "energy_above_that_mixture_meV_per_atom": 26}, "structure": {"cell": {"a": 4.897, "c": 7.964}, "sites": [["Rb", "1a", 0, 0, 0], ["Rb", "1b", 0.5, 0.5, 0.2972], ["Na", "2c", 0.5, 0, 0.6833], ["Te", "1a", 0, 0, 0.4509], ["S", "1b", 0.5, 0.5, 0.8704]], "relaxed_in": "r²SCAN+rVV10", "before_relaxation": {"source": "a calculated one from the Open Quantum Materials Database", "space_group": "P4mm", "cell": {"a": 4.94, "c": 8.036}, "sites": [["Rb", "1a", 0, 0, 0], ["Rb", "1b", 0.5, 0.5, 0.2994], ["Na", "2c", 0.5, 0, 0.6826], ["Te", "1a", 0, 0, 0.4483], ["S", "1b", 0.5, 0.5, 0.8705]]}}, "notes_on_the_results": {"notes": ["Through its 2 Te and 2 S, Na shares edges with 4 Na, and corners with 4 Na (Na–Te/S–Na 106 to 117°). That count leaves out Rb.", "No moments survive from a start with parallel spins.", "The band gap is indirect, from Z to Γ. The least direct gap lies at Γ."], "on_the_method": {"known_error": "On compounds with a large volume per atom in our tests, it missed measured formation enthalpies by 0.06 eV per atom and volumes by 1.7% on average. Its competing phases and elements may have used any of our builds. Put on one zero, their energies agreed within 0.13 meV per atom in nine of ten, but about one magnetic run in fifty ended in another state."}}, "run_times": {"relaxation_and_ground_state": ["The learned potential PET-MAD, first guess at the structure, which DFT may not use (6 atoms): 15 s on 4 vCPUs (AMD EPYC).", "r²SCAN+rVV10 single point, 3 runs (6 atoms): from 9 s (36 k-points) to 15 s (192 k-points) on 4 vCPUs (Intel Xeon), summing to 39 s.", "r²SCAN+rVV10 relaxation (6 atoms, 75 k-points, 4 steps): 16 s on 4 vCPUs (Intel Xeon).", "r²SCAN+rVV10 single point with band energies, 2 runs (6 atoms, 75 k-points): 12 s (bands at 11 k-points) and 25 s (bands at 59 k-points) on 4 vCPUs (Intel Xeon).", "r²SCAN+rVV10+SOC single point with band energies (6 atoms, 36 k-points, bands at 10 k-points): 20 s on 4 vCPUs (Intel Xeon).", "r²SCAN+rVV10+SOC single point with band energies (6 atoms, 36 k-points, with a search for the band edges over many further k-points): 7 s on 16 vCPUs (Intel Xeon).", "Together these used 10 vCPU-minutes."]}}